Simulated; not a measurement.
{"formula": "Fe5B3", "space_group": "I4/mcm", "property": "surface energy and work function", "of": {"face": "(0 0 1)", "termination": "half a plane of B, with 2 Fe at 1.03 Å beneath it as cut"}, "method": {"name": "r²SCAN on a slab", "program": "dft", "known_error": "In our r²SCAN tests on four faces of Fe and Ni, work functions were 0.25 to 1.0 eV too low, and Fe's mean surface energy matched measurement; other magnets' are untested."}, "notes": ["The slab was started in the crystal's magnetic order, and no other was tried at the face.", "The surface stress is rough: in our test on one face of a metal, it went from 0.8 to 1.9 N/m with the mesh and the thickness.", "The moments are sizes, for each element's outermost atoms, however deep those lie. Each is within a sphere whose radius is about 0.4 of its atom's shortest bond, so a change in that bond at the face changes the value by that alone.", "The cut leaves half of one plane on each side, and a face that ends in a whole plane can have very different values.", "The cut breaks 41.5 Fe–Fe (2.38 to 2.75 Å) and 34.6 Fe–B (2.24 to 2.48 Å) bonds per nm², for the two new faces together.", "The slab is bare and stoichiometric. A learned potential (PET-OMat) chose its cut and starting positions, from which r²SCAN relaxed it. A reconstruction may have been missed, and no other thickness was tried.", "The remaining notes are on the crystal's structure and ground state.", "r²SCAN puts the magnetic metals Cr, Fe and Co too low in energy beside many of their compounds, so one that has been made can seem unstable, most of all where that element is among its competing phases.", "r²SCAN can give a metal moments that are too large, or that the real one lacks, and can choose the wrong order."], "caution": "Some of these results are doubtful; see the notes after them.", "structure": {"cell": {"a": 5.377, "c": 9.922}, "sites": [["Fe", "4c", 0, 0, 0], ["Fe", "16l", 0.1705, 0.6705, 0.1466], ["B", "4a", 0, 0, 0.25], ["B", "8h", 0.3819, 0.8819, 0]], "relaxed_in": "r²SCAN", "starting_structure": "a calculated one, made by putting other elements into a structure from the Materials Project or the Crystallography Open Database and relaxing it with the learned potential PET-OMat", "slab": {"atoms": 96, "thickness_A": 14.9, "surface_cell": {"a": 7.6, "b": 7.6, "gamma": 90.0}}}, "values": {"surface_energy_J_per_m2": 2.56, "work_function_eV": 4.87, "tensile_surface_stress_averaged_over_directions_N_per_m": 0.9, "outer_atoms_move_out_from_slab_middle_A": {"B": -0.43}, "moment_within_spheres_of_topmost_atoms_μB": {"Fe": {"least": 1.96, "greatest": 2.65}}, "their_moment_within_spheres_in_the_crystal_μB": {"Fe": 2.4}}, "ground_state": {"method": "r²SCAN", "program": "dft", "energy_above_hull_meV_per_atom": 12, "magnetic_order": "ferromagnetic"}, "notes_on_the_results": {"notes": ["The crystal itself has a stress across the face that comes to 0.6 N/m, so the surface stress may be off by about as much.", "Another cut of this face gives 2.63 J/m², as the mean of its two sides."]}, "run_times": {"this_property": ["The learned potential PET-OMat, first guess at the structure, which DFT may not use (16 atoms): 10 s on 4 vCPUs (AMD EPYC).", "The learned potential PET-OMat, screening and relaxations of candidate slabs, 5 runs: from 40 s (at most 96 atoms, 1 face) to 3.1 min (at most 96 atoms, 12 faces) on 16 vCPUs (AMD EPYC), summing to 6.7 min.", "r²SCAN relaxation in a fixed cell (48 atoms, 49 k-points, spin-polarised, cell with vacuum, 5 steps): 6 s on one H100 GPU.", "r²SCAN relaxation in a fixed cell, 3 runs (spin-polarised, cell with vacuum): from 60 s (48 atoms, 36 k-points, 5 steps) to 10 min (96 atoms, 28 k-points, 7 steps) on 16 vCPUs (AMD EPYC), summing to 15 min.", "r²SCAN single point (48 atoms, 121 k-points, spin-polarised, cell with vacuum): 4.8 min on 4 vCPUs (Intel Xeon 6975P-C).", "r²SCAN single point, 4 runs (spin-polarised): from 66 s (16 atoms, 1,694 k-points) to 4.4 min (96 atoms, 64 k-points, cell with vacuum) on 16 vCPUs, summing to 11 min.", "r²SCAN single point, 3 runs (spin-polarised): from 4 s (16 atoms, 1,458 k-points) to 13 s (96 atoms, 55 k-points, cell with vacuum) on one H100 GPU, summing to 24 s.", "r²SCAN relaxation in a fixed cell, 2 runs (spin-polarised, cell with vacuum): 3.4 min (48 atoms, 42 k-points, 6 steps) and 6.0 min (96 atoms, 18 k-points, 5 steps) on 16 vCPUs (Intel Xeon).", "r²SCAN single point, 4 runs (spin-polarised): from 2.2 min (16 atoms, 1,386 k-points) to 8.2 min (96 atoms, 45 k-points, cell with vacuum) on 16 vCPUs (Intel Xeon), summing to 22 min.", "Together these used 17 vCPU-hours and 30 s of an H100.", "These runs were for 6 cuts of its faces together."]}}